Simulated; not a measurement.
{"reaction": "InCl2(OEt) → InCl2 + OEt", "what": "Loss of OEt from dichloro(ethoxo)indium as a radical, in the gas", "ligands": {"OEt": "ethoxo"}, "about": "Each species is calculated as one uncharged molecule in vacuum, in its lowest form found, whatever its form in a real solid, liquid or vapour. Molecules are chosen to fill series, and some have never been made.", "series": ["Loss of OEt from MCl2(OEt) as a radical, in the gas", "Loss of X from InCl2X as a radical, in the gas", "Loss of OEt from In(OEt)Z2 as a radical, in the gas"], "method": {"program": "The DFT code, in Gaussian basis sets, with all electrons and scalar relativity (X2C).", "structures": "Shapes, conformers and spins were searched with the learned potential OrbMol-v2. The lowest few of each spin were then relaxed in PBE0-D3(BJ), which also gave the harmonic vibrations. That used x2c-TZVPPall on C and H, and the energies' basis on other atoms.", "energies": "Single points on those structures, each with a search for lower electronic states, in x2c-TZVPPall (quadruple zeta from K on) with added diffuse functions, and with no counterpoise correction. Open shells are unrestricted, and so is a singlet where that lowers it. Each species has the spin that is lowest in ωB97M-V, which is the main method. ωB97M(2) is a double hybrid.", "CCSD(T)": "On restricted Hartree–Fock orbitals, in x2c-TZVPPall, plus MP2's change on going to x2c-QZVPPall with added diffuse functions. Hf to Hg instead have cc-pwCVTZ-PP and cc-pwCVQZ-PP, with core potentials. The valence is correlated, with any shells just under it, and the rest is frozen. It isn't extrapolated to a complete basis.", "thermal_terms": "An ideal gas at 1 bar, of rigid rotors with PBE0-D3(BJ)'s unscaled harmonic vibrations. The entropy of modes under about 100 cm⁻¹ is damped by Grimme's formula. Only one conformer counts, so entropies and free energies of floppy molecules are rough. All the methods share these terms, and the spin–orbit shift.", "charges_and_bond_orders": "Intrinsic charges and spin populations come from the DFT code's own form of intrinsic atomic orbitals, and bond orders are Wiberg–Mayer indices in similar orbitals.", "spin_orbit_coupling": "Its shift is that of self-consistent two-component PBE0, in a triple-zeta basis with spin–orbit core potentials on heavy atoms. A light degenerate radical has its first-order lowering instead, and a free F, Cl or Br atom has its hydride's shift plus that lowering (an atom's from the DFT code's built-in PBE atom)."}, "check_against_measurements": "This reaction counts as unchecked, as the check had too few cases like it. On 36 measured main-group bond enthalpies (nearly all to H, halogens or alkyls, and none of them to Ga or In), ωB97M-V is off by a mean of 10 kJ/mol (3.1%), and passes the marks that were set beforehand.", "check_of_the_search": "Of 139 random reactions that were searched again, with 2.5 times the effort and other random starts, 0 of 263 species and 2 of 32 saddles came out over 4 kJ/mol lower. The largest fall in a barrier was 41 kJ/mol (13%). The reaction enthalpies moved by a mean of 0.1 kJ/mol (0.04%). That leaves out 1 whose repeat hadn't ended.", "products_less_reactants": {"enthalpy_at_298_K_kJ_per_mol": {"ωB97M-V": 281.3, "PBE0-D3(BJ)": 262.3, "r²SCAN-D4": 260.5, "ωB97M(2)": 292.0, "CCSD(T)": 293.5}, "agreement": "The 5 values agree on its sign. They span 33 kJ/mol, or 12% of ωB97M-V's.", "its_parts_kJ_per_mol": {"ωB97M-V electronic energy": 295.0, "spin–orbit shift": 0.0, "PBE0-D3(BJ) zero-point energy": -15.3, "heating to 298 K": 1.6}, "PBE0-D3(BJ)_entropy_at_298_K_J_per_mol_K": 180, "ωB97M-V_Gibbs_energy_at_1_bar_kJ_per_mol": {"298 K": 228, "500 K": 189, "700 K": 150}, "D3(BJ)_dispersion's_part_of_PBE0's_value_kJ_per_mol": 9.1}, "the_broken_bond_in_PBE0-D3(BJ)": {"ligand": "OEt", "distances_Å": {"In–O": 1.961}, "bond_order": 0.8, "relaxed_force_constant_N_per_m": 311, "ligand's_intrinsic_charge_e": -0.42, "ligand's_Bader_charge_e": -0.57, "electronic_energy_to_part_the_unrelaxed_fragments_kJ_per_mol": 284, "their_relaxation_afterwards_kJ_per_mol": {"the rest": -3, "the ligand": -7}}, "ceilings_on_the_rate": {"method": "A rough ceiling, as no path was searched: the equilibrium constant, times the rate at which the two products would rejoin if every collision of hard spheres 5 Å across did so, and at most kT/h. A barrier to rejoining, a change of spin or the need to line up makes the real rate lower, perhaps by powers of ten. It's the forward rate alone, in the high-pressure limit, so a small molecule at a reactor's pressure can be far slower, and a surface far faster. The rates aren't checked against measurements, and an error of 10 kJ/mol changes one 8-fold at 300 °C. The methods share their entropies, whose error can be tenfold too, and isn't in the spread.", "200 °C": {"log10_of_the_rate_per_s": {"ωB97M-V": -11.6, "PBE0-D3(BJ)": -9.5, "r²SCAN-D4": -9.3, "ωB97M(2)": -12.8, "CCSD(T)": -13.0}, "spread_across_methods_in_powers_of_ten": 3.6, "in_ωB97M-V": {"set_by": "the products' parting", "ΔH_kJ_per_mol": 280, "log10_of_the_prefactor_of_exp(−ΔH/RT)_per_s": 19.3}}, "300 °C": {"log10_of_the_rate_per_s": {"ωB97M-V": -6.1, "PBE0-D3(BJ)": -4.4, "r²SCAN-D4": -4.2, "ωB97M(2)": -7.1, "CCSD(T)": -7.3}, "spread_across_methods_in_powers_of_ten": 3.0, "in_ωB97M-V": {"set_by": "the products' parting", "ΔH_kJ_per_mol": 279, "log10_of_the_prefactor_of_exp(−ΔH/RT)_per_s": 19.3}}, "400 °C": {"log10_of_the_rate_per_s": {"ωB97M-V": -2.3, "PBE0-D3(BJ)": -0.8, "r²SCAN-D4": -0.7, "ωB97M(2)": -3.1, "CCSD(T)": -3.3}, "spread_across_methods_in_powers_of_ten": 2.6, "in_ωB97M-V": {"set_by": "the products' parting", "ΔH_kJ_per_mol": 278, "log10_of_the_prefactor_of_exp(−ΔH/RT)_per_s": 19.3}}}, "species": [{"species": "InCl2(OEt)", "name": "dichloro(ethoxo)indium", "formula": "C2H5Cl2InO", "spin": "singlet", "starts_relaxed": {"by the learned potential": 32, "by DFT, until clearly higher": 2}, "in_PBE0-D3(BJ)": {"bonds_to_the_centre": [{"ligand": "Cl", "count": 1, "distances_Å": {"In–Cl": 2.294}, "bond_order": 0.94, "relaxed_force_constant_N_per_m": 230, "ligand's_intrinsic_charge_e": -0.34}, {"ligand": "Cl", "count": 1, "distances_Å": {"In–Cl": 2.312}, "bond_order": 0.89, "relaxed_force_constant_N_per_m": 213, "ligand's_intrinsic_charge_e": -0.37}, {"ligand": "OEt", "count": 1, "distances_Å": {"In–O": 1.961}, "bond_order": 0.8, "relaxed_force_constant_N_per_m": 311, "ligand's_intrinsic_charge_e": -0.42}], "angles_degrees": {"Cl–In–Cl": [120], "Cl–In–O": [119, 120]}, "centre's_charge_e": {"intrinsic": 1.13, "Bader": 1.69}, "dipole_moment_D": 1.85, "highest_filled_level_eV": -8.25, "orbital_gap_eV": 5.77, "zero_point_energy_kJ_per_mol": 189.0, "entropy_at_298_K_J_per_mol_K": 411, "strongest_harmonic_infrared_bands_[cm⁻¹,km/mol]": [[389, 75], [560, 53], [1098, 75], [1120, 104], [3008, 53]], "atoms_Å": "In 0.000 0.000 0.000; Cl -2.088 0.870 -0.382; Cl 1.088 0.422 1.996; C 3.141 -0.375 -1.405; C 2.201 -1.539 -1.190; O 0.842 -1.171 -1.329; H 3.003 0.386 -0.629; H 2.967 0.084 -2.379; H 4.183 -0.700 -1.356; H 2.382 -2.311 -1.946; H 2.392 -1.998 -0.212"}}, {"species": "InCl2", "name": "indium dichloride", "formula": "Cl2In", "spin": "doublet", "⟨S²⟩_in_ωB97M-V": 0.755, "starts_relaxed": {"by the learned potential": 8, "by DFT, until clearly higher": 3}, "in_PBE0-D3(BJ)": {"bonds_to_the_centre": [{"ligand": "Cl", "count": 2, "distances_Å": {"In–Cl": 2.352}, "bond_order": 0.95, "relaxed_force_constant_N_per_m": 178, "ligand's_intrinsic_charge_e": -0.36}], "angles_degrees": {"Cl–In–Cl": [119]}, "centre's_charge_e": {"intrinsic": 0.72, "Bader": 1.12}, "centre's_intrinsic_spin_population": 0.67, "dipole_moment_D": 2.57, "highest_filled_level_eV": -7.11, "orbital_gap_eV": 2.65, "zero_point_energy_kJ_per_mol": 4.5, "entropy_at_298_K_J_per_mol_K": 312, "strongest_harmonic_infrared_bands_[cm⁻¹,km/mol]": [[320, 19], [349, 82]], "atoms_Å": "In 0.000 0.000 0.000; Cl -2.211 -0.617 0.513; Cl 1.285 -1.389 -1.397"}}, {"species": "OEt", "name": "ethoxyl radical", "formula": "C2H5O", "smiles": "CC[O]", "spin": "doublet", "⟨S²⟩_in_ωB97M-V": 0.754}], "run_times": ["search over shapes, conformers and spins, with the learned potential OrbMol-v2, 3 runs (3 to 11 atoms): 12 to 51 s each on 4 vCPUs (AMD EPYC).", "PBE0-D3(BJ) relaxations and vibrations, in the DFT code, 3 runs (3 to 11 atoms): 45 to 301 s each on 4 vCPUs (AMD EPYC).", "single points in four functionals, with PBE0's charges and bond orders, in the DFT code, 3 runs (3 to 11 atoms): 31 to 131 s each on 4 vCPUs (AMD EPYC).", "PBE0 single points without and with spin–orbit coupling, in the DFT code, 3 runs (3 to 11 atoms): 19 to 23 s each on 4 vCPUs (AMD EPYC).", "CCSD(T) in a triple-zeta basis, and MP2 in a quadruple-zeta one, in the DFT code (11 atoms): 70 s on 16 vCPUs (AMD EPYC).", "CCSD(T) in a triple-zeta basis, and MP2 in a quadruple-zeta one, in the DFT code, 2 runs (3 to 8 atoms): 14 to 27 s each on 8 vCPUs (AMD EPYC).", "PBE0-D3(BJ) single points of the two unrelaxed fragments, in the DFT code (3 atoms): 6 s on 4 vCPUs (AMD EPYC)."]}